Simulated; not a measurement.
{"formula": "Na3LiZn2H8", "space_group": "P-3m1", "property": "effective masses", "method": {"name": "r²SCAN without spin–orbit coupling or phonons, as the bare bands' conductivity masses, averaged over each edge's carriers at 300 K", "program": "The DFT code and BoltzTraP2 26.3.1", "known_error": "In our tests against HSE06 with spin–orbit coupling, r²SCAN's mean masses were 8% off for the electrons of 12 semiconductors and 13% off for the holes of nine, which were mostly too light."}, "notes": ["A carrier's mass is the harmonic mean over directions.", "The distance to the next band is the least at one k-point, among the states within 0.1 eV of the edge.", "Coordinates of k are in the reciprocal axes of the conventional cell.", "The remaining notes are on the crystal's structure and ground state.", "The gap in r²SCAN is typically 20 to 30% too narrow, by our tests."], "structure": {"cell": {"a": 5.26, "c": 6.628}, "sites": [["Na", "1a", 0, 0, 0], ["Na", "2d", "1/3", "2/3", 0.3431], ["Li", "1b", 0, 0, 0.5], ["Zn", "2d", "1/3", "2/3", 0.7828], ["H", "2d", "1/3", "2/3", 0.0206], ["H", "6i", 0.1681, 0.8319, 0.6828]], "relaxed_in": "r²SCAN", "starting_structure": "a calculated one from the Alexandria database"}, "values": {"electron_mass_mₑ": 0.57, "electron_masses_by_direction_mₑ": {"in the ab plane": 0.55, "along c": 0.62}, "electron_density_of_states_mass_mₑ": 1.7, "effective_density_of_conduction_states_at_300_K_per_cm3": 5.4e+19, "conduction_bottom_at": "M", "distance_to_the_next_conduction_band_eV": 0.35, "hole_mass_mₑ": 1.2, "hole_masses_by_direction_mₑ": {"in the ab plane": 1.1, "along c": 1.3}, "hole_density_of_states_mass_mₑ": 4.2, "effective_density_of_valence_states_at_300_K_per_cm3": 2.2e+20, "valence_top_at": "near k = (0.25, 0.25, 0.5)", "distance_to_the_next_valence_band_eV": 0.0}, "ground_state": {"method": "r²SCAN", "program": "dft", "energy_above_hull_meV_per_atom": 3, "magnetic_order": "none"}, "run_times": {"this_property": ["r²SCAN single point with band energies, 2 runs (14 atoms, 72 k-points): 3 s (bands at 1 k-point) and 9 s (bands at 55 k-points) on 4 vCPUs.", "r²SCAN single point with band energies, 4 runs (14 atoms, 72 k-points): from 5 s to 10 s (both of those: bands at 320 k-points) on 16 vCPUs (Intel Xeon), summing to 29 s.", "BoltzTraP2, band interpolation and Boltzmann transport (14 atoms, 5 bands, 551 irreducible k-points): 8 s on 4 vCPUs (AMD EPYC).", "Together these used 9.1 vCPU-minutes."]}}